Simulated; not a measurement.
{"formula": "Li4Cu3CrO8", "space_group": "R-3m", "property": "refractive index and optical absorption", "method": {"name": "r²SCAN by independent particles, moved to HSE06's gap, without excitons, local fields, phonons or spin–orbit coupling", "program": "dft", "known_error": "We have no test on magnets, and in our tests on 54 other crystals with direct gaps over 1.2 eV, it missed the refractive index measured below the gap by 3% on average."}, "notes": ["HSE06 can hold up moments and open a false gap in a compound that is really a metal, as many with one d electron or a mixed valence are.", "The onsets share the error of HSE06's gap. In our tests on 44 magnetic insulators of 3d metals, HSE06 missed the measured gap, mostly an edge of absorption, by 0.7 eV on average, and was usually too wide.", "The remaining notes are on the crystal's structure and ground state.", "r²SCAN can choose the wrong magnetic order, or give one to a crystal that really has none."], "caution": "Some of these results are doubtful; see the notes after them.", "structure": {"cell": {"a": 5.79, "c": 14.193}, "sites": [["Li", "3a", 0, 0, 0], ["Li", "9e", 0.5, 0, 0], ["Cu", "9d", 0.5, 0, 0.5], ["Cr", "3b", 0, 0, 0.5], ["O", "6c", 0, 0, 0.2437], ["O", "18h", 0.1639, 0.8361, 0.5755]], "relaxed_in": "r²SCAN", "starting_structure": "a calculated one from the Alexandria database"}, "values": {"refractive_index_at_long_wavelengths": 2.68, "electronic_permittivity": 7.23, "refractive_index_at_589_nm": 3.54, "refractive_index_at_589_nm_by_polarisation": {"across c": 4.09, "along c": 2.44}, "birefringence_at_long_wavelengths": 0.539, "birefringence_at_589_nm": 1.647, "abbe_number": null, "onset_of_direct_absorption_at_1_per_μm_eV": 1.63, "onset_above_band_gap_eV": 0.01, "onset_of_direct_absorption_at_10_per_μm_eV": 1.77, "direct_absorption_at_589_nm_per_μm": 28, "efficiency_of_an_ideal_solar_cell_0.5_μm_thick_by_direct_absorption_percent": 29.8}, "ground_state": {"method": "r²SCAN", "program": "dft", "energy_above_hull_meV_per_atom": 53, "magnetic_order": "antiferromagnetic"}, "notes_on_the_results": {"notes": ["Every transition is moved up by 1.31 eV, which makes the least direct gap 1.62 eV, as in HSE06. That is also its band gap. The calculated cell, of 32 atoms, is nearly 8 copies of a smaller one, whose bands it folds together, so the least direct gap here may be an indirect gap of that smaller cell.", "The transition across r²SCAN's least direct gap is forbidden or nearly so: its Kane energy 2|p|²/m is under 0.01 eV. No transition at that point up to 3.0 eV higher has a mean Kane energy of 1 eV.", "The polarisations' onsets lie close together: their spread, from where one reaches 1 per μm to where all do, is 0.02 eV.", "Up to 9 eV, the mean ε₂, smoothed by 0.1 eV, has 5 peaks, of which the lowest in energy and the most prominent are 9.0 at 2.2 eV, 8.7 at 3.4 eV, 3.6 at 6.7 eV and 3.3 at 8.4 eV.", "Light of 589 nm lies above the direct gap, so the index there is the real part of a complex one, which we haven't tested and which can change fast with the wavelength. The mean index doesn't rise from 656 nm to 486, where it is 2.93 and 1.95, so it has no Abbe number.", "The mean indices, the absorption, its onsets and the efficiency are from n and k averaged over the three principal polarisations, whose permittivities are the eigenvalues of the complex tensor. The electronic permittivity is the mean of those eigenvalues in the static limit, and so needn't be the mean index squared. At 589 nm the three polarisations have indices of 2.44, 4.09 and 4.09, and coefficients 4πk/λ of 4.4, 40 and 40 per μm. Where the polarisations differ much, a real film or powder can be far from their mean, depending on its grains' size and orientation.", "Sunlight (AM1.5G) offers 24.7 mA/cm² above the band gap of 1.62 eV, of which a film 500 nm thick on a mirror, with no reflection at its front, absorbs 24.5. With only the radiative loss of a perfect absorber with that gap, a film's efficiency would be 29.8%. That is as uncertain as the absorption near the edge.", "The shift exceeds the gap that it corrects, so the strength of the absorption near the edge is uncertain. Where that absorption is strong, the index is uncertain too, even at long wavelengths. In a magnet one shift for all transitions is crude, and those within an ion's own shell, which colour many such crystals, are missing.", "The remaining notes are on the crystal's structure and ground state.", "Without a U, the gap in r²SCAN of a compound with moments on an open d shell can be several times too narrow."]}, "run_times": {"this_property": ["HSE06 single point with band energies (32 atoms, 36 k-points, bands at 1 k-point, spin-polarised): 75 s on 16 vCPUs (Intel Xeon).", "r²SCAN single point with independent-particle optics (32 atoms, 200 k-points, 213 bands, k·p interpolation between the k-points, spin-polarised): 49 s on 16 vCPUs (AMD EPYC).", "r²SCAN single point with independent-particle optics (32 atoms, 200 k-points, 1 k-point for the optics, 46 empty bands, spin-polarised): 79 s on 16 vCPUs (Intel Xeon).", "Together these used 54 vCPU-minutes."]}}